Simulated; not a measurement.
{"formula": "CsBi(SO4)2", "space_group": "R-3", "property": "spin–orbit splittings at the band edges", "method": {"name": "r²SCAN with spin–orbit coupling", "program": "dft", "known_error": "In our tests on 11 semiconductors with no atom heavier than tellurium, r²SCAN's split-off energies were typically 5% under the measured ones (in Carrier and Wei, arXiv:cond-mat/0403409), while its gaps are usually too narrow, and its spin splittings have had only one test against measurement (Sakano et al., arXiv:1205.3005)."}, "notes": ["The bands, and so the gap, were made self-consistent with spin–orbit coupling, with no atom moved.", "The crystal has an inversion, which with time reversal keeps every level twofold, so no band's spins are split.", "Coordinates of k are in the reciprocal axes of the conventional cell.", "The remaining notes are on the crystal's structure and ground state.", "With spin–orbit coupling a gap in r²SCAN is usually too narrow, so it needn't be nearer the real one than the gap without."], "caution": "The crystal's structure or ground state is in some doubt; see the notes after the results.", "values": {"r²SCAN_gap_without_the_coupling_eV": 5.06, "r²SCAN_gap_with_the_coupling_eV": 3.75, "valence_top_at": "near k = (0, 0.28, 0.39)", "conduction_bottom_at": "zone-boundary point k = (0, 0, 1.5)", "valence_spin_splitting_meV": 0, "valence_spin_splitting_coefficient_α_eV_Å": 0, "conduction_split_off_energy_eV": 2.06, "conduction_spin_splitting_meV": 0, "conduction_spin_splitting_coefficient_α_eV_Å": 0}, "structure": {"cell": {"a": 5.167, "c": 26.391}, "sites": [["Cs", "3a", 0, 0, 0], ["Bi", "3b", 0, 0, 0.5], ["S", "6c", 0, 0, 0.2393], ["O", "6c", 0, 0, 0.2942], ["O", "18f", 0, 0.2713, 0.2196]], "relaxed_in": "r²SCAN", "starting_structure": "a calculated one from the Alexandria database"}, "ground_state": {"method": "r²SCAN", "program": "dft", "energy_above_hull_meV_per_atom": 23, "magnetic_order": "none"}, "notes_on_the_results": {"notes": ["Without the coupling, the conduction edge at the zone-boundary point k = (0, 0, 1.5) has three levels within 299 meV. With it, the second pair of levels there lies 1.89 eV higher than the first, and the third 2.27 eV higher. That fits one threefold level which the crystal field has split, with a split-off energy of 2.06 eV, though the levels' orbitals weren't examined.", "Without the coupling, the valence edge isn't a threefold level that lies clear of the other bands, so it gets no split-off energy.", "The remaining notes are on the crystal's structure and ground state.", "The crystal lies 23 meV per atom above another structure of this formula, one built by analogy with a form of TlBiS₂O₈, in space group C2/c.", "Without spin–orbit coupling, a wide gap in r²SCAN of an oxide of Bi is typically within about 10% of the measured edge of absorption."]}, "run_times": {"this_property": ["r²SCAN+SOC single point with band energies (12 atoms, 49 k-points, with a search for the band edges over many further k-points): 9 s on 16 vCPUs (AMD EPYC)."]}}